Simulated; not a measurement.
{"formula": "Cd2RhNpO8", "space_group": "Cmmm", "property": "magnetic ground state among collinear orders", "method": {"name": "r²SCAN", "program": "dft", "known_error": "On insulators without a U in our tests, it told rightly whether a magnet has a net moment or is an antiferromagnet in 124 of 135, missed measured ordered moments by 0.4 μB on average, and gave an order to 9 of 22 that really have none."}, "notes": ["The moments are spins alone, and a site's is that within a sphere whose radius is about 0.4 of its atom's shortest bond. That holds only a third to three quarters of a 4d or 5d ion's spin.", "A label such as O1 counts that element's sites, in the structure's order.", "The values with spin–orbit coupling rest on a further run, with no atom moved and the spins started along c. All the others leave it out.", "The magnetic orders were compared without spin–orbit coupling, which is strong on Rh, and can change which is lowest."], "caution": "Some of these results are doubtful; see the notes after them.", "structure": {"cell": {"a": 6.902, "b": 7.165, "c": 6.413}, "sites": [["Cd", "4k", 0, 0, 0.2394], ["Rh", "2b", 0.5, 0, 0], ["Np", "2c", 0.5, 0, 0.5], ["O", "4g", 0.2315, 0, 0], ["O", "4h", 0.2203, 0, 0.5], ["O", "8n", 0, 0.3203, 0.2468]], "relaxed_in": "r²SCAN", "starting_structure": "a calculated one from the Alexandria database"}, "values": {"magnetic_order": "antiferromagnetic", "kind_of_order_is_decided_in_this_method": true, "net_moment_μB_per_formula_unit": 0.0, "site_moments_μB": {"Rh": [0.74, -0.74], "O1": [0.39, -0.39]}, "with_spin_orbit": {"sizes_of_spin_moments_μB": {"Rh": 0.74, "O": {"from": 0.0, "to": 0.39}}}, "without_it_on_the_same_k_points": {"sizes_of_spin_moments_μB": {"Rh": 0.74, "O": {"from": 0.0, "to": 0.39}}}, "list_of_orders": [{"order": "the ground state's order (spins opposed in half of the Rh–Rh pairs at 4.97 Å and all at 6.41 Å)", "energy_meV_per_magnetic_atom": -12.0}, {"order": "spins opposed in half of the Rh–Rh pairs at 4.97 Å and none at 6.41 Å", "energy_meV_per_magnetic_atom": -10.3}, {"order": "spins opposed in all of the Rh–Rh pairs at 4.97 Å and all at 6.41 Å", "energy_meV_per_magnetic_atom": -5.1}, {"order": "spins opposed in all of the Rh–Rh pairs at 4.97 Å and none at 6.41 Å", "energy_meV_per_magnetic_atom": -3.8}, {"order": "parallel spins", "energy_meV_per_magnetic_atom": 0}]}, "ground_state": {"method": "r²SCAN", "program": "dft", "energy_above_hull_meV_per_atom": 121}, "notes_on_the_results": {"notes": ["By their coarse meshes of k-points, the list's energies can be several meV off.", "Spins are opposed in half of the Rh–Rh pairs at 4.97 Å and in all at 6.41 Å. The spins form alternating (111) layers, 3.9 Å apart.", "This is the lowest state found from seven collinear starts. The list's distances and energies, per Rh, are from rougher runs with fewer k-points, on the structure relaxed from parallel spins. With the full k-points, and relaxed only where that promised a gain, this state lies 12.0 meV per Rh below parallel spins. Relaxing this order promised next to no gain, so its structure is the one to which the parallel start relaxed. The list leaves out further states, from −1.6 up.", "Without a U, the gap in r²SCAN of a compound with moments on an open d shell can be several times too narrow."]}}